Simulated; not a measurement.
{"formula": "Y4NSe2S", "space_group": "P2/m", "property": "relaxed structure and formation energy", "method": {"name": "r²SCAN", "program": "dft", "known_error": "On compounds other than oxides and halides in our tests, it missed measured formation enthalpies by 0.06 eV per atom and volumes by 1.6% on average. Its competing phases and elements may have used any of our builds. Put on one zero, their energies agreed within 0.13 meV per atom in nine of ten, but about one magnetic run in fifty ended in another state."}, "notes": ["A learned potential took the relaxation's first steps, and DFT finished it. No distortion of lower symmetry was looked for, except any that an order of spins or orbitals brings, so the crystal may be unstable against one.", "The hull is built from a list of measured and predicted phases of these elements, in the same method. Most of those were relaxed by a learned potential and then loosely by DFT, which in a few left the potential's cell as it was.", "In our tests the cohesive energies of 22 transition metals missed by 0.4 eV per atom on average, and a compound carries its elements' errors in proportion.", "The states at the Fermi level are averaged over about 0.1 eV.", "A label such as Y1 counts that element's sites, in the structure's order.", "Our list of phases has no other structure of this formula, so none was compared."], "structure": {"cell": {"a": 6.695, "b": 3.817, "c": 6.882, "beta": 108.5}, "sites": [["Y", "2m", 0.235, 0, 0.788], ["Y", "2n", 0.2134, 0.5, 0.2042], ["N", "1a", 0, 0, 0], ["Se", "1f", 0, 0.5, 0.5], ["Se", "1g", 0.5, 0, 0.5], ["S", "1e", 0.5, 0.5, 0]], "relaxed_in": "r²SCAN", "before_relaxation": {"source": "a calculated one from the Alexandria database", "space_group": "P2/m", "cell": {"a": 6.711, "b": 3.826, "c": 6.925, "beta": 108.46}, "sites": [["Y", "2m", 0.2359, 0, 0.7888], ["Y", "2n", 0.2141, 0.5, 0.2045], ["N", "1a", 0, 0, 0], ["Se", "1f", 0, 0.5, 0.5], ["Se", "1g", 0.5, 0, 0.5], ["S", "1e", 0.5, 0.5, 0]]}}, "values": {"formation_energy_eV_per_atom": -2.024, "energy_above_hull_meV_per_atom": 46, "cohesive_energy_eV_per_atom": 5.68, "band_gap_eV": 0.0, "states_at_fermi_level_per_eV_per_atom": 0.35, "unenhanced_sommerfeld_coefficient_mJ_per_K2_per_mol_of_atoms": 0.82, "density_g_per_cm3": 5.57, "volume_Å3_per_atom": 20.85, "magnetic_order": "none", "dimensions_of_bonding": 3, "is_polar": false, "nearest_neighbours_Å": {"Y–N": 2.46, "Y–S": 2.7, "Y–Se": 2.83}, "neighbours": {"Y1": "1 N at 2.46 Å, 2 S at 2.70 Å, 3 Se (2 at 2.84 and 1 at 3.05 Å) and 4 Y (2 at 3.48 and 2 at 3.57 Å) [YNS₂Se₃ octahedron, angles 82 to 97°]", "Y2": "2 N at 2.53 Å, 1 S at 2.71 Å, 3 Se (1 at 2.83 and 2 at 3.00 Å) and 5 Y (1 at 3.31, 2 at 3.48 and 2 at 3.57 Å) [YN₂SSe₃ octahedron, angles 79 to 98°]", "N": "6 Y (2 at 2.46 and 4 at 2.53 Å)", "Se1": "6 Y (2 at 2.83 and 4 at 2.84 Å)", "Se2": "6 Y (4 at 3.00 and 2 at 3.05 Å)", "S": "6 Y (4 at 2.70 and 2 at 2.71 Å)"}, "lowest_mixture_of_other_formulas": [{"formula": "Y6Se5S", "space_group": "C2/m", "share_of_atoms": 0.375, "formation_energy_eV_per_atom": -2.061, "structure_is_from": "Alexandria"}, {"formula": "Y2SeS", "space_group": "R-3m", "share_of_atoms": 0.375, "formation_energy_eV_per_atom": -2.153, "structure_is_from": "Alexandria"}, {"formula": "YN", "space_group": "Fm-3m", "share_of_atoms": 0.25, "formation_energy_eV_per_atom": -1.959, "structure_is_from": "the Materials Project"}], "energy_above_that_mixture_meV_per_atom": 46}, "notes_on_the_results": {"notes": ["Through its 1 N, 3 Se and 2 S, Y1 shares edges with 12 Y, and corners with 6 Y (Y–N/S/Se–Y 180°). Through its 2 N, 3 Se and 1 S, Y2 shares edges with 12 Y, and corners with 6 Y (Y–N/S/Se–Y 180°).", "The formation energy is relative to hcp Y (ferromagnetic in r²SCAN, unlike the real metal; the moments lower that metal by about 40 meV per Y atom), N₂ molecules, trigonal Se and orthorhombic S₈.", "No lower state came from starting with parallel spins."]}, "run_times": {"relaxation_and_ground_state": ["The learned potential PET-MAD, first guess at the structure, which DFT may not use (8 atoms): 14 s on 4 vCPUs (AMD EPYC).", "r²SCAN single point, 4 runs (8 atoms): from 14 s (54 k-points, spin-polarised) to 26 s (200 k-points, spin-polarised, light settings) on 4 vCPUs, summing to 71 s.", "r²SCAN single point (8 atoms, 560 k-points): 9 s on 16 vCPUs (AMD EPYC).", "r²SCAN relaxation (8 atoms, 240 k-points, 5 steps): 11 s on 16 vCPUs (AMD EPYC).", "r²SCAN single point with band energies (8 atoms, 250 k-points, bands at 384 k-points): 13 s on 16 vCPUs (AMD EPYC).", "Together these used 14 vCPU-minutes."]}}